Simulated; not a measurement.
{"formula": "Rh4CuAl5", "space_group": "P4/mmm", "property": "plasma frequency and Fermi velocity", "method": {"name": "r²SCAN", "program": "The DFT code and BoltzTraP2 26.3.1", "known_error": "In our tests on 28 metals, its plasma frequencies missed the measured ones by 13% in the median and were mostly too high, most of all in the magnets Fe and FeSn, at 1.7 and 2.6 times the measured."}, "notes": ["BoltzTraP2 interpolated the bands from 390 irreducible k-points. The sums over the Fermi surface are at 300 K, without spin–orbit coupling. The plasma frequency is Drude's, unscreened. All electrons are taken to have one mean free path λ, which isn't calculated. Correlations that make electrons heavier are left out."], "structure": {"cell": {"a": 2.965, "c": 14.963}, "sites": [["Rh", "2g", 0, 0, 0.1986], ["Rh", "2g", 0, 0, 0.4], ["Cu", "1a", 0, 0, 0], ["Al", "1d", 0.5, 0.5, 0.5], ["Al", "2h", 0.5, 0.5, 0.0988], ["Al", "2h", 0.5, 0.5, 0.299]], "relaxed_in": "r²SCAN", "starting_structure": "a calculated one from the Open Quantum Materials Database"}, "values": {"plasma_frequency_eV": 4.41, "rms_fermi_velocity_1e5_m_per_s": 6.81, "resistivity_times_mean_free_path_1e-16_ohm_m2": 19.2, "lowest_plasma_frequency_eV": 4.32, "highest_plasma_frequency_eV": 4.58, "resistivity_times_mean_free_path_along_best_axis_1e-16_ohm_m2": 16.7, "resistivity_times_mean_free_path_along_worst_axis_1e-16_ohm_m2": 20.8}, "ground_state": {"method": "r²SCAN", "program": "dft", "energy_above_hull_meV_per_atom": 18, "magnetic_order": "none"}, "notes_on_the_results": {"notes": ["The plasma frequency is 4.32 eV in the ab plane and 4.58 along c, with a root mean square of 4.41. On their own k-mesh, these sums have 0.21 states per eV and atom at the Fermi level.", "The resistivity times λ is 20.8 × 10⁻¹⁶ Ω m² in the ab plane and 16.7 along c, with a harmonic mean of 19.2."]}, "run_times": {"this_property": ["r²SCAN single point with band energies (10 atoms, 507 k-points, bands at 77 k-points): 15 s on 4 vCPUs (AMD EPYC).", "r²SCAN single point with band energies, 4 runs (10 atoms, 507 k-points): from 10 s (bands at 156 k-points) to 13 s (bands at 320 k-points) on 16 vCPUs (AMD EPYC), summing to 45 s.", "BoltzTraP2, band interpolation and Boltzmann transport, 3 runs (10 atoms, 10 bands): from 9 s (77 irreducible k-points) to 14 s (390 irreducible k-points) on 4 vCPUs (AMD EPYC), summing to 34 s.", "Together these used 15 vCPU-minutes."]}}